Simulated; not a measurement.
{"formula": "LaAgTiO4", "space_group": "P4/nmm", "property": "electronic permittivity and Born charges", "method": {"name": "HSE06 perturbation theory, with the ions held, on the structure from r²SCAN", "program": "dft", "known_error": "In our tests of HSE06 on 19 crystals without moments, the electronic permittivity was typically 2% from the measured one, and at worst 35% too low."}, "notes": ["The indices and the reflectance, at normal incidence, hold well below the gap and above the vibrations, and the polarisability is by Clausius and Mossotti's relation. A single permittivity is a mean over directions, and the single index and the reflectance follow from the mean electronic permittivity. The principal indices are listed lowest first, and the birefringence is their spread.", "Tensors have x along a and y in the plane of a and b, and a Born tensor is that of the atom at its site's listed position, with a row for each direction of the field. An element's sites are numbered in the structure's order.", "The structure's stability wasn't tested in HSE06.", "The remaining notes are on the crystal's structure and ground state.", "r²SCAN puts Cu's and Ag's filled d levels too high, so such a compound's gap is typically 0.8 to 1.5 eV too narrow, and can close."], "values": {"electronic_permittivity": 4.75, "refractive_index": 2.18, "principal_refractive_indices": [2.168, 2.168, 2.204], "birefringence": 0.035, "reflectance_below_the_gap": 0.138, "electronic_polarisability_Å3_per_formula_unit": 12.4, "electronic_permittivity_tensor": [[4.7, 0, 0], [0, 4.7, 0], [0, 0, 4.86]], "born_charges_e": [{"site": "Ag", "mean": 1.46, "tensor": [[1.41, 0, 0], [0, 1.41, 0], [0, 0, 1.56]]}, {"site": "La", "mean": 4.08, "tensor": [[3.81, 0, 0], [0, 3.81, 0], [0, 0, 4.61]]}, {"site": "Ti", "mean": 5.19, "tensor": [[5.52, 0, 0], [0, 5.52, 0], [0, 0, 4.53]]}, {"site": "O1", "mean": -2.74, "tensor": [[-2.57, 0, 0], [0, -2.57, 0], [0, 0, -3.08]]}, {"site": "O2", "mean": -2.25, "tensor": [[-1.56, 0, 0], [0, -1.56, 0], [0, 0, -3.65]]}, {"site": "O3", "mean": -2.87, "tensor": [[-2.07, 0, 0], [0, -4.56, 0], [0, 0, -1.98]]}]}, "structure": {"origin_choice": 2, "cell": {"a": 3.717, "c": 13.532}, "sites": [["Ag", "2c", 0.25, 0.25, 0.0759], ["La", "2c", 0.25, 0.25, 0.3923], ["Ti", "2c", 0.25, 0.25, 0.7739], ["O", "2c", 0.25, 0.25, 0.5692], ["O", "2c", 0.25, 0.25, 0.9046], ["O", "4f", 0.75, 0.25, 0.2649]], "relaxed_in": "r²SCAN", "starting_structure": "a measured one from the Crystallography Open Database"}, "ground_state": {"method": "r²SCAN", "program": "dft", "energy_above_hull_meV_per_atom": 83, "magnetic_order": "none"}, "run_times": {"this_property": ["HSE06 single point (14 atoms, 32 k-points): 16 s on 16 vCPUs (AMD EPYC).", "HSE06 DFPT permittivity and Born charges with their ground state (14 atoms, 32 k-points): 3.5 min on 16 vCPUs (AMD EPYC).", "Together these used 61 vCPU-minutes."]}}